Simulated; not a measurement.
{"fragment": "SiF(CH3)3", "formula": "SiC3H9F", "face": "Mo(110)", "about": "Part of a network of reactions for the thermal atomic layer deposition of Mo on itself. The slab was cut from the crystal at rev-vdW-DF2's lattice (a = 3.149 Å), and is 6.7 Å thick, with its lowest 50% of atoms held. In rev-vdW-DF2's tests of this slab with Cl, CO and an adatom, a finer k-mesh than the energies' moved an energy of adsorption by up to 0.03 eV (1.5%), a wider cell (where the site was the same) by 0.02 eV (0.8%), and more held layers by 0.02 eV (0.9%), where the percentages are of those energies' mean size. ", "method": "Plane-wave PAW DFT. rev-vdW-DF2 made the structures and vibrations, from starts that learned potentials proposed, and r²SCAN+rVV10, optB88-vdW and RPBE are single points on those structures. optB88-vdW is close kin to rev-vdW-DF2, so their agreement shows little, and RPBE has no dispersion, so it binds large fragments too weakly. A star marks what is adsorbed. Each fragment is alone in its cell on a clean face, where a film that grows is crowded and rough. Energies are electronic, with no zero-point energy unless they say so. The slab is Mo64, with its lowest 32 atoms held, in a cell of 1.12 nm² by 25 Å, with a dipole correction. Its k-mesh is 2×2 shifted for structures and 3×3 for energies, which are extrapolated from a Gaussian smearing of 0.2 eV. Each energy had a search for lower electronic states. rev-vdW-DF2's also tested for a magnet, and the other methods have spin only where it found one. Free molecules and solids were relaxed in rev-vdW-DF2 too, in cells and meshes of their own, and each method has one cutoff for them and the slab. Atoms count as bonded within 1.22 times the sum of their covalent radii plus 0.1 Å, and hollows of different stacking aren't told apart. Wavenumbers are with the slab held still, so by the reduced mass the stretch of a bond to one of its atoms is too low, by up to about half where that atom is much the lighter.", "search": "The learned potential PET-MAD relaxed 112 starts, which were made by bringing the free molecule down onto the face, so a form that lies behind a barrier isn't among them. It then tried 96 changes to the lowest. Another learned potential relaxed 144 more starts. DFT relaxed 5 of the proposed structures.", "known_errors": ["Against 9 binding energies of H, O and small molecules on Ru, Rh and Ir, derived from measurements, the mean absolute error was 0.33 eV (29% of the mean size) in rev-vdW-DF2, 0.49 (43%) in r²SCAN+rVV10, 0.33 (29%) in optB88-vdW and 0.29 (25%) in RPBE. In rev-vdW-DF2, all of them were too strong. RPBE's error is mostly that of NH₃ and two alkanes, which it binds too weakly or not at all. In rev-vdW-DF2, 7 differences between them of over 0.2 eV (0.61 on average) were 25% off, and 100% had the right sign. So rev-vdW-DF2 missed our pass mark (0.2 eV and 25%, with differences under 50% off and 85% right in sign). Trends between faces are barely tested. No measured case had a halogen, a precursor or a large ligand, or was on Mo or a compound.", "A random 75 early fragments were searched again, about three times as hard and from another seed. In rev-vdW-DF2 that found a state over 0.1 eV lower (3% of a mean formation energy) in 6 of them, by at most 0.8 eV. The larger ones among them had had about 50 to 65 starts on PET-MAD, where later ones have 112."], "adsorption_energy_eV": {"reaction": "SiF(CH3)3(g) → SiF(CH3)3*", "rev-vdW-DF2": -0.54, "r²SCAN+rVV10": -0.69, "optB88-vdW": -0.65, "RPBE": 0.16, "range": "0.85 eV, 167% of their mean size (0.15 eV without RPBE)", "signs": "differ, but only by RPBE's"}, "formation_energy_eV": {"reaction": "3 CH4(g) + SiH4(g) + HF(g) → SiF(CH3)3* + 4 H2(g)", "rev-vdW-DF2": -1.25, "r²SCAN+rVV10": -1.42, "optB88-vdW": -1.41, "RPBE": -0.1, "range": "1.32 eV, 126% of their mean size (0.17 eV without RPBE)", "signs": "agree"}, "desorption": {"about": "Whole, by detailed balance with an ideal gas, assuming that every collision sticks with no barrier, on 15 sites a nm². It may react sooner. The adsorbate's atoms vibrate harmonically on a rigid slab, with imaginary modes and those under 50 cm⁻¹ raised to that, which understates the entropy of what is loosely bound.", "°C": [200, 300, 400], "rev-vdW-DF2_zero_point_change_on_adsorbing_eV": 0.01, "free_energy_of_adsorption_at_10_Pa_eV": {"rev-vdW-DF2": [0.62, 0.85, 1.08], "r²SCAN+rVV10": [0.48, 0.71, 0.94], "optB88-vdW": [0.52, 0.75, 0.98]}, "log10_rate_constant_per_s": {"rev-vdW-DF2": [10.5, 11.4, 11.9], "r²SCAN+rVV10": [9.0, 10.1, 10.8], "optB88-vdW": [9.5, 10.5, 11.2], "range": [1.5, 1.3, 1.1]}, "unbound_at_this_structure_or_too_weakly_bound_for_a_rate_in": ["RPBE"]}, "in_rev-vdW-DF2": {"bonded": "F to 1 Mo", "bonds_to_the_slab_Å": {"F14–Mo(s)": [2.35]}, "own_bonds_Å": {"C1–Si5": 1.86, "Si5–C6": 1.86, "Si5–C10": 1.86, "Si5–F14": 1.67}, "bader_charge_e": -0.07, "bader_charges_e": {"C1": -0.73, "Si5": 2.91, "C6": -0.76, "C10": -0.76, "F14": -0.89}, "work_function_eV": {"clean": 4.84, "with_it": 3.88}, "d_band_centre_of_the_bonded_atoms_when_clean_eV": -0.21, "largest_move_of_a_slab_atom_Å": 0.07, "wavenumbers_cm-1": "21i 11 28 56 68 89 133 147 155 186 191 231 256 270 593 666 677 680 685 746 750 839 847 848 1245 1247 1252 1388 1393 1397 1400 1407 1416 2918 2924 2944 2989 2992 3010 3011 3020 3024", "poses_and_their_eV_above_it_on_the_structures_mesh": [["F to 1 Mo", 0.0], ["no bond to the slab", 0.16]], "structure_Å": "C1 0.00 0.00 5.15; H2 0.27 0.31 6.17; H3 -1.09 0.06 5.05; H4 0.30 -1.05 5.02; Si5 0.84 1.08 3.88; C6 0.25 2.85 3.92; H7 0.72 3.44 3.12; H8 0.51 3.32 4.89; H9 -0.84 2.91 3.79; C10 2.69 0.91 3.88; H11 3.15 1.52 3.09; H12 2.99 -0.14 3.72; H13 3.11 1.24 4.85; F14 0.31 0.45 2.42; Mo(s) 0.39 0.55 0.07"}, "run_times": ["a search for a fragment's poses with the learned potential PET-MAD (78 atoms): 459 s on 16 vCPUs (AMD EPYC).", "relaxations with a learned potential, and not DFT (78 atoms): 15 s on one shared H100.", "rev-vdW-DF2 relaxation of a slab, 6 runs (64 to 78 atoms): 29 to 658 s each on 16 vCPUs (AMD EPYC, Intel Xeon).", "rev-vdW-DF2 single point on a slab, with a search for lower electronic states, 3 runs (64 to 78 atoms): 20 to 312 s each on 16 vCPUs (AMD EPYC).", "r²SCAN+rVV10 single point on a slab, with a search for lower electronic states, 2 runs (64 to 78 atoms): 166 to 231 s each on 16 vCPUs (AMD EPYC, Intel Xeon).", "optB88-vdW single point on a slab, with a search for lower electronic states, 2 runs (64 to 78 atoms): 41 to 62 s each on 16 vCPUs (AMD EPYC).", "RPBE single point on a slab, with a search for lower electronic states, 2 runs (64 to 78 atoms): 45 to 46 s each on 16 vCPUs (AMD EPYC).", "rev-vdW-DF2 force constants of an adsorbate by finite differences in the DFT code, 3 runs (78 atoms): 365 to 1,595 s each on 16 vCPUs (AMD EPYC, Intel Xeon)."]}